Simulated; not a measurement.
{"formula": "CaPd3Bi2", "space_group": "C2/m", "property": "optical response and colour of a metal", "method": {"name": "r²SCAN", "program": "dft", "known_error": "In our tests on 21 metals, its reflectance near 633 nm missed the measured one by 4 percentage points in the median, but by 19 to 28 in copper, TiN and AuAl₂, and in an earlier test by 38 in VN."}, "notes": ["The spectrum is that of independent particles, without local fields or spin–orbit coupling. The free electrons' damping isn't calculated, but taken as 0.1 eV. The transitions between bands are smeared by 0.1 eV, and their lifetimes, which would smooth peaks and dips, are left out.", "A reflectance is a flat surface's at normal incidence, and the colour is that of its mirror reflection in daylight. They and ε are means over polarisations. The film is free-standing and has that mean ε, and the sunlight is AM1.5G. The sphere is far smaller than the wavelength, and a value for a range is a mean over photon energy.", "The lowest plasmon is taken as the first energy at which ε₁ rises through zero with an ε₂ under 2, or under 5 if that zero is sharp. The strongest peak of energy loss can lie far higher. Over 8 eV ε₁ often grazes zero, so the plasmon can be many eV wide, and another zero could have counted. Its energy hasn't been tested against measurement."], "values": {"unscreened_plasma_energy_of_free_electrons_eV": 3.76, "least_unscreened_plasma_energy_over_polarisations_eV": 2.67, "polarisation_of_plasmon_and_onset": "in the direction in which the crystal conducts best", "lowest_plasmon_eV": 11.22, "interband_onset_eV": null, "reflectance_percent": {"450 nm": 47, "550 nm": 47, "633 nm": 52, "650 nm": 53}, "permittivity_at_633_nm": {"ε1": -2.7, "ε2": 14}, "interband_ε2": {"0.5 eV": 70, "0.75 eV": 39, "1 eV": 26, "1.25 eV": 25, "1.5 eV": 19, "2 eV": 13, "3 eV": 11, "5 eV": 6.8}, "plasmonic_quality_−ε1/ε2_at_633_nm": 0.2, "colour_CIELAB": {"L*": 75, "a*": 2, "b*": 1, "C*": 2}, "sunlight_absorbed_by_an_opaque_piece_percent": 42, "daylight_through_a_10_nm_film_percent": 32, "width_of_hyperbolic_range_eV": 0.0, "absorption_of_a_small_sphere_in_water_um2_per_um3": {"400 to 700 nm": 20, "700 to 1350 nm": 6.4}, "mean_interband_ε2_from_800_to_2500_nm": 32}, "structure": {"cell": {"a": 16.87, "b": 4.753, "c": 6.655, "beta": 99.62}, "sites": [["Ca", "4i", 0.1198, 0, 0.1585], ["Pd", "4i", 0.0679, 0, 0.6491], ["Pd", "4i", 0.2959, 0, 0.1008], ["Pd", "4i", 0.3673, 0, 0.5094], ["Bi", "4i", 0.2304, 0, 0.6971], ["Bi", "4i", 0.4837, 0, 0.2303]], "relaxed_in": "r²SCAN", "starting_structure": "a calculated one from the Alexandria database"}, "ground_state": {"method": "r²SCAN", "program": "dft", "energy_above_hull_meV_per_atom": 19, "magnetic_order": "none"}, "notes_on_the_results": {"notes": ["The free electrons' plasma energy is 3.76 eV (4.6 along b, 3.8 at 20° from a and 2.7 at 29° from c). The plasmon is given for light polarised in the direction in which the crystal conducts best. That polarisation's ε₁ first rises through zero at 1.58 eV, but with an ε₂ of 16 that is too damped to count as a plasmon. The lowest zero that is sharp, or has little loss, is the plasmon at 11.22 eV.", "For light polarised in the direction in which the crystal conducts best, the ε₂ of the transitions between bands is already over 1 at 0.3 eV, the lowest energy that is looked at, so no onset is given. A clear window, in which it stays under 1 just above the plasmon, is looked for only where the plasmon lies under 5 eV.", "At 633 nm, by axis, ε is −6.4 + 15i at 10° from c, −3.0 + 14i nearly perpendicular to the bc plane and 1.2 + 12i along b. Depending on the polarisation, the reflectance runs from 44 to 58%, a contrast of 14 points.", "The absorption of a small sphere of it in water has no strong, clear peak between 0.5 and 5 eV, but rises to 67 μm² per μm³ by 5 eV. The sphere's plasmon needs ε₁ near −3.5 and a small ε₂.", "From 1.86 eV to 2.63 eV, ε₁ is negative for one polarisation and positive for another, and that is the widest of several such stretches. But to count as hyperbolic it has to be larger in size than ε₂ in both, and no such range is 0.05 eV wide. Within that stretch it comes nearest at 2.20 eV, where ε is −4.1 + 13i at 3° from c and 3.3 + 13i along b."]}, "run_times": {"this_property": ["r²SCAN single point with independent-particle optics (12 atoms, 240 k-points, 120-point k-mesh for the optics, 211 bands, k·p interpolation between the k-points): 67 s on 16 vCPUs (AMD EPYC)."]}}